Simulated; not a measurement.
{"formula": "K3Sm2TbSe6", "space_group": "C2/m", "property": "effective masses", "method": {"name": "r²SCAN+rVV10 without spin–orbit coupling or phonons, as the bare bands' conductivity masses, averaged over each edge's carriers at 300 K", "program": "Our DFT code and BoltzTraP2 26.3.1", "known_error": "We have no test with 4f electrons in the core, and in our tests against HSE06 with spin–orbit coupling, r²SCAN's mean masses were 8% off for the electrons of 12 semiconductors and 13% off for the holes of nine, which were mostly too light."}, "notes": ["A carrier's mass is the harmonic mean over directions.", "The distance to the next band is the least at one k-point, among the states within 0.1 eV of the edge.", "Real 4f levels, which are left out, can lie within the gap, and then take the place of a band edge.", "Spin–orbit coupling splits a degenerate valence top, and can make the holes' density-of-states mass lighter.", "Coordinates of k are in the reciprocal axes of the conventional cell.", "The remaining notes are on the crystal's structure and ground state.", "Sm and Tb are calculated as trivalent, with their 4f electrons held in the core, so those moments and levels are left out. Their PAW files are pslibrary's, regenerated with an added f projector that was set by agreement with VASP.", "Sm's empty 4f level may really lie below the conduction band, and narrow the gap.", "The gap in r²SCAN+rVV10 is usually too narrow, unless a real 4f level lies inside it."], "structure": {"cell": {"a": 7.329, "b": 12.693, "c": 7.946, "beta": 107.92}, "sites": [["K", "2a", 0, 0, 0], ["K", "4g", 0, 0.3325, 0], ["Sm", "4h", 0, 0.1666, 0.5], ["Tb", "2d", 0, 0.5, 0.5], ["Se", "4i", 0.2409, 0, 0.7108], ["Se", "8j", 0.2349, 0.3353, 0.7106]], "relaxed_in": "r²SCAN+rVV10", "starting_structure": "a calculated one from the Alexandria database"}, "values": {"electron_mass_mₑ": 0.52, "electron_masses_by_direction_mₑ": {"along b": 0.46, "along a": 0.46, "normal to the ab plane": 0.72}, "electron_density_of_states_mass_mₑ": 1.3, "effective_density_of_conduction_states_at_300_K_per_cm3": 3.9e+19, "conduction_bottom_at": "zone-boundary point k = (0, 1, 0)", "distance_to_the_next_conduction_band_eV": 0.37, "hole_mass_mₑ": 0.71, "hole_masses_by_direction_mₑ": {"along b": 0.51, "along a": 0.52, "normal to the ab plane": 2.8}, "hole_density_of_states_mass_mₑ": 1.4, "effective_density_of_valence_states_at_300_K_per_cm3": 4e+19, "valence_top_at": "Γ", "distance_to_the_next_valence_band_eV": 0.0}, "ground_state": {"method": "r²SCAN+rVV10", "program": "our DFT code", "energy_above_hull_meV_per_atom": 1, "magnetic_order_without_4f_moments": "none"}, "notes_on_the_results": {"notes": ["Two bands meet at the valence top, to within 5 meV."]}, "run_times": {"this_property": ["Our DFT code, r²SCAN+rVV10 single point with band energies, 6 runs (12 atoms, 24 k-points): from 15 s (bands at 53 k-points) to 80 s (bands at 320 k-points) on 16 vCPUs (Intel Xeon), summing to 3.9 min.", "BoltzTraP2, band interpolation and Boltzmann transport (12 atoms, 6 bands, 770 irreducible k-points): 29 s on 4 vCPUs (AMD EPYC).", "Together these used 65 vCPU-minutes."]}}